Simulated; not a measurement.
{"step": "CH3* + O* → CH2* + OH*", "face": "Ni(111)", "about": "Part of a network of reactions for the thermal atomic layer deposition of Ni on itself. The slab was cut from the crystal at rev-vdW-DF2's lattice (a = 3.497 Å), and is 6.1 Å thick, with its lowest 50% of atoms held. It's a magnet in rev-vdW-DF2, with up to 0.7 μB on an atom, and the learned potentials that proposed its structures take no spin. In rev-vdW-DF2's tests of this slab with Cl, CO and an adatom, a finer k-mesh than the energies' moved an energy of adsorption by up to 0.01 eV (0.8%), a wider cell (where the site was the same) by 0.007 eV (0.4%), and more held layers by 0.01 eV (0.6%), where the percentages are of those energies' mean size. r²SCAN+rVV10 makes the clean slab a stronger magnet than rev-vdW-DF2 does (0.81 μB an atom against 0.65), and can stand apart on it: counted from CH₄ and H₂, it puts a C atom 0.48 eV higher, against at most 0.13 on the pure metals without spin.", "method": "Plane-wave PAW DFT in our DFT code. rev-vdW-DF2 made the structures and vibrations, from starts that learned potentials proposed, and r²SCAN+rVV10, optB88-vdW and RPBE are single points on those structures. optB88-vdW is close kin to rev-vdW-DF2, so their agreement shows little, and RPBE has no dispersion, so it binds large fragments too weakly. A star marks what is adsorbed. Each fragment is alone in its cell on a clean face, where a film that grows is crowded and rough. Energies are electronic, with no zero-point energy unless they say so. The slab is Ni64, with its lowest 32 atoms held, in a cell of 0.85 nm² by 22.5 Å, with a dipole correction. Its k-mesh is 2×2 shifted for structures and 3×3 shifted for energies, which are extrapolated from a Gaussian smearing of 0.2 eV. Each energy had a search for lower electronic states. rev-vdW-DF2's also tested for a magnet, and the other methods have spin only where it found one. Wavenumbers are with the slab held still, so by the reduced mass the stretch of a bond to one of its atoms is too low, by up to about half where that atom is much the lighter. Reactants and products are each at their lowest found, and apart, from runs that aren't among those timed here. Atoms count as bonded within 1.22 times the sum of their covalent radii plus 0.1 Å, and hollows of different stacking aren't told apart.", "search": "The learned potential PET-MAD began 18 scans and 40 guesses with the bonds half made, and refined the lowest, which it also tried at 24 other places. Another learned potential climbed from 32 copies of the lowest tops. DFT tried 2 of the lowest paths, and a lower one may exist. Moves between sites and conformers are taken to be faster than the step. One calculator jumped between all these structures, which is the likely cause of any warning on its trajectory's energy.", "known_errors": ["Against 15 barriers of small molecules on Ru, Rh, Ir and NiAl, derived from measurements (three are those of functionals that match molecular beams, one of them RPBE), the mean absolute error was 0.41 eV (46% of the mean size) in rev-vdW-DF2, 0.50 (55%) in r²SCAN+rVV10, 0.35 (39%) in optB88-vdW and 0.16 (18%) in RPBE. On average rev-vdW-DF2 put the 7 from the gas 0.56 eV (77%) too low, the 5 splittings on the surface 0.29 eV (31%) too low and the 3 recombinations 0.28 eV (22%) too high. In rev-vdW-DF2, 29 differences between them of over 0.2 eV (0.87 on average) were 58% off, and 86% had the right sign. So rev-vdW-DF2 missed our pass mark (0.2 eV and 25%, with differences under 50% off and 85% right in sign). RPBE met it. Trends between faces are barely tested. No measured case had a halogen, a precursor or a large ligand, or was on Mo or a silicide.", "A random 162 steps were searched again on PET-MAD alone, about three times as hard and from another seed. In rev-vdW-DF2 its top was over 0.1 eV lower (about 14% of a typical barrier) in 24, and that much higher in 11. Only 10 of the lower ones were converged saddles that lead to the products, and those were at most 0.5 eV lower.", "As a test of the program alone, VASP made r²SCAN+rVV10 single points on the same structures for 1099 steps of smaller fragments without spin. Its barriers differed from our DFT code's by a mean 0.004 eV (0.6% of their mean size), and by at most 0.03."], "outcome": "The top is a saddle that was converged on DFT's forces, with a negative curvature along its mode. DFT relaxations from its two sides gave the structures before and after it. Those could stop at 0.05 eV/Å, so either may be a shelf and no true minimum.", "top_above_the_reactants_eV": {"rev-vdW-DF2": 1.29, "r²SCAN+rVV10": 1.25, "optB88-vdW": 1.35, "RPBE": 1.34, "range": "0.10 eV, 8% of their mean size (0.10 eV without RPBE)"}, "reaction_energy_eV": {"rev-vdW-DF2": 0.24, "r²SCAN+rVV10": 0.16, "optB88-vdW": 0.25, "RPBE": 0.3, "range": "0.14 eV, 59% of their mean size (0.09 eV without RPBE)", "signs": "agree"}, "rates": {"about": "By transition-state theory, at kT/h over the highest in free energy of the top and the two sides, with no tunnelling, diffusion or count of equivalent paths. Where two fragments meet, a constant is per site, and is to be multiplied by both coverages. The adsorbate's atoms vibrate harmonically on a rigid slab, with imaginary modes and those under 50 cm⁻¹ raised to that, which understates the entropy of what is loosely bound.", "°C": [200, 300, 400], "forward": {"rev-vdW-DF2_zero_point_change_to_the_top_eV": -0.14, "rev-vdW-DF2_prefactor_over_the_top_at_300_°C_per_s": "7.3e+12", "log10_rate_constant_per_s": {"rev-vdW-DF2": [0.6, 2.8, 4.3], "r²SCAN+rVV10": [1.0, 3.1, 4.6], "optB88-vdW": [0.0, 2.2, 3.9], "RPBE": [0.0, 2.3, 3.9], "range": [1.0, 0.9, 0.7], "range_without_RPBE": [1.0, 0.9, 0.7]}}, "backward": {"rev-vdW-DF2_zero_point_change_to_the_top_eV": -0.12, "rev-vdW-DF2_prefactor_over_the_top_at_300_°C_per_s": "5.4e+12", "log10_rate_constant_per_s": {"rev-vdW-DF2": [2.8, 4.5, 5.8], "r²SCAN+rVV10": [2.3, 4.1, 5.4], "optB88-vdW": [2.3, 4.1, 5.4], "RPBE": [2.8, 4.5, 5.8], "range": [0.5, 0.4, 0.4], "range_without_RPBE": [0.5, 0.4, 0.4]}}}, "in_rev-vdW-DF2": {"apart": {"CH3*": "C to 3 Ni", "O*": "O to 3 Ni", "CH2*": "C to 3 Ni; H to 1 Ni", "OH*": "O to 3 Ni"}, "along_the_path": {"before": {"eV_against_the_top_on_the_structures_mesh": -1.28, "parting_C1–H4_Å": 1.12, "forming_H4–O5_Å": 3.8, "bonded": "C to 3 Ni; O to 3 Ni"}, "top": {"eV_against_the_top_on_the_structures_mesh": 0.0, "parting_C1–H4_Å": 1.46, "forming_H4–O5_Å": 1.27, "bonded": "C to 3 Ni; H to 1 Ni; O to 3 Ni"}, "after": {"eV_against_the_top_on_the_structures_mesh": -0.73, "parting_C1–H4_Å": 2.87, "forming_H4–O5_Å": 0.98, "bonded": "C to 3 Ni; H to 1 Ni; O to 2 Ni"}}, "at_the_top": {"bonds_to_the_slab_Å": {"C1–Ni(s)": [2.0, 2.0, 2.05], "H4–Ni(s)": [1.77], "O5–Ni(s)": [1.87, 1.88, 2.1]}, "own_bonds_Å": {"C1–H2": 1.1, "C1–H3": 1.14}, "bader_charge_e": -1.03, "bader_charges_e": {"C1": -0.58, "H2": 0.07, "H3": 0.04, "H4": 0.37, "O5": -0.94}, "work_function_eV": {"clean": 5.33, "with_it": 5.1}, "d_band_centre_of_the_bonded_atoms_when_clean_eV": -1.46, "moment_of_the_cell_μB": {"clean": 41.45, "with_it": 41.14}, "largest_move_of_a_slab_atom_Å": 0.11, "wavenumbers_cm-1": "1600i 225 253 337 420 443 463 495 576 734 1102 1278 1371 2588 2933", "structure_Å": "C1 0.00 0.00 1.47; H2 -0.56 0.58 2.22; H3 0.08 -1.06 1.88; H4 1.43 0.11 1.69; O5 2.62 -0.14 1.32; Ni(s) -0.04 -1.48 0.05; Ni(s) -1.25 0.69 0.06; Ni(s) 1.20 0.76 0.06; Ni(s) 2.53 -1.52 0.05; Ni(s) 3.76 0.72 0.09"}}, "run_times": ["a search for a fragment's poses with the learned potential PET-MAD (68 atoms): 181 s on 16 vCPUs (Intel Xeon).", "a search for a step's saddles with the learned potential PET-MAD (69 atoms): 874 s on 16 vCPUs (Intel Xeon).", "rev-vdW-DF2 search for a saddle and its ends in our DFT code, with the learned potential PET-MAD choosing the steps (69 atoms): 1,473 s on 16 vCPUs (Intel Xeon).", "rev-vdW-DF2 relaxation of a slab in our DFT code (64 atoms): 78 s on 16 vCPUs (AMD EPYC).", "rev-vdW-DF2 single point on a slab in our DFT code, with a search for lower electronic states, 3 runs (64 to 69 atoms): 145 to 251 s each on 16 vCPUs (AMD EPYC, Intel Xeon).", "r²SCAN+rVV10 single point on a slab in our DFT code, with a search for lower electronic states, 2 runs (64 to 69 atoms): 550 to 571 s each on 16 vCPUs (AMD EPYC, Intel Xeon).", "optB88-vdW single point on a slab in our DFT code, with a search for lower electronic states, 2 runs (64 to 69 atoms): 155 to 158 s each on 16 vCPUs (AMD EPYC).", "RPBE single point on a slab in our DFT code, with a search for lower electronic states, 2 runs (64 to 69 atoms): 123 to 316 s each on 16 vCPUs (AMD EPYC, Intel Xeon).", "searches for saddles and their ends with a learned potential, and not DFT (69 atoms): 7 s on one shared H100.", "rev-vdW-DF2 force constants of an adsorbate by finite differences in our DFT code (69 atoms): 514 s on 16 vCPUs (AMD EPYC)."]}